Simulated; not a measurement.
{"formula": "Hf5Ge4", "space_group": "P6_3/mcm", "property": "plasma frequency and Fermi velocity", "method": {"name": "r²SCAN", "program": "The DFT code and BoltzTraP2 26.3.1", "known_error": "In our tests on 28 metals, its plasma frequencies missed the measured ones by 13% in the median and were mostly too high, most of all in the magnets Fe and FeSn, at 1.7 and 2.6 times the measured."}, "notes": ["BoltzTraP2 interpolated the bands from 2304 irreducible k-points. The sums over the Fermi surface are at 300 K, without spin–orbit coupling. The plasma frequency is Drude's, unscreened. All electrons are taken to have one mean free path λ, which isn't calculated. Correlations that make electrons heavier are left out."], "caution": "The crystal's structure or ground state is in some doubt; see the notes after the results.", "structure": {"cell": {"a": 8.232, "c": 5.627}, "sites": [["Hf", "4d", "1/3", "2/3", 0], ["Hf", "6g", 0.2732, 0, 0.25], ["Ge", "2b", 0, 0, 0], ["Ge", "6g", 0.6081, 0, 0.25]], "relaxed_in": "r²SCAN", "starting_structure": "a calculated one from the Open Quantum Materials Database"}, "values": {"plasma_frequency_eV": 3.3, "rms_fermi_velocity_1e5_m_per_s": 4.63, "resistivity_times_mean_free_path_1e-16_ohm_m2": 22.0, "lowest_plasma_frequency_eV": 2.63, "highest_plasma_frequency_eV": 4.35, "resistivity_times_mean_free_path_along_best_axis_1e-16_ohm_m2": 14.1, "resistivity_times_mean_free_path_along_worst_axis_1e-16_ohm_m2": 30.7}, "ground_state": {"method": "r²SCAN", "program": "dft", "energy_above_hull_meV_per_atom": 28, "magnetic_order": "none"}, "notes_on_the_results": {"notes": ["The plasma frequency is 2.63 eV in the ab plane and 4.35 along c, with a root mean square of 3.30. On their own k-mesh, these sums have 0.36 states per eV and atom at the Fermi level.", "The resistivity times λ is 30.7 × 10⁻¹⁶ Ω m² in the ab plane and 14.1 along c, with a harmonic mean of 22.0.", "The remaining notes are on the crystal's structure and ground state.", "The crystal lies 28 meV per atom above another structure of this formula, one from the Materials Project in space group Pnma."]}, "run_times": {"this_property": ["r²SCAN single point with band energies, 12 runs (18 atoms, 175 k-points): from 16 s (bands at 35 k-points) to 3.8 min (bands at 1,152 k-points) on 16 vCPUs (Intel Xeon), summing to 20 min.", "BoltzTraP2, band interpolation and Boltzmann transport, 6 runs (18 atoms, 9 bands): from 2 s (35 irreducible k-points) to 47 s (2,304 irreducible k-points) on 4 vCPUs (AMD EPYC), summing to 70 s.", "Together these used 5.4 vCPU-hours."]}}